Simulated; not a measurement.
{"formula": "TiIrGe", "space_group": "P-6m2", "property": "magnetic moments under pressure", "method": {"name": "r²SCAN, from cells of slightly less and more volume with the shape and atoms relaxed, at 0 K", "program": "dft", "known_error": "In our tests of r²SCAN on three strongly magnetic metals, the net moment's fall with pressure was within 12% of the measured one in two of them, but three times too small in YFe₂, and in 29 crystals whose d ln m/d ln V was 1 or more, another meta-GGA found no magnetic order in half, and typically differed by a factor of two in the rest."}, "notes": ["The values leave out spin–orbit coupling."], "caution": "The crystal's structure or ground state is in some doubt; see the notes after the results.", "values": {"log_moment_slope_with_log_volume": 1.74, "hydrostatic_bulk_modulus_GPa": 202}, "structure": {"cell": {"a": 4.248, "c": 2.887}, "sites": [["Ti", "1a", 0, 0, 0], ["Ir", "1d", "1/3", "2/3", 0.5], ["Ge", "1f", "2/3", "1/3", 0.5]], "relaxed_in": "r²SCAN", "starting_structure": "a calculated one from the Alexandria database"}, "ground_state": {"method": "r²SCAN", "program": "dft", "energy_above_hull_meV_per_atom": 26, "magnetic_order": "antiferromagnetic", "kind_of_order_is_decided_in_this_method": false}, "notes_on_the_results": {"notes": ["With 2% less and more volume (steps of 0.02 in ln V), and the shape and atoms relaxed, in the same magnetic order, the pressure changes by +4.22 and −3.86 GPa, which is a bulk modulus of 202 GPa. Each 1% of volume changes a by 0.27% and c by 0.46%.", "The integral of the spin density's size, which is 0.20 μB per atom, changes by −3.88% when squeezed and by +3.08% when stretched, so d ln m/d ln V is 1.74.", "The remaining notes are on the crystal's structure and ground state.", "The crystal lies 26 meV per atom above another structure of this formula, one from the Materials Project in space group Pnma.", "The magnetic order is undecided, since the lowest states are too close to rank with confidence. DFT often gives a metal weak moments that the real one lacks, so this one's may not be real."]}, "run_times": {"this_property": ["r²SCAN relaxation in a fixed cell, 6 runs (6 atoms, 960 k-points, spin-polarised): from 13 s (1 step) to 42 s (4 steps) on 16 vCPUs, summing to 2.3 min."]}}